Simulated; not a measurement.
{"formula": "AgGa0.9Al0.1O2", "space_group": "R-3m", "property": "random alloy", "of": {"alloy": "AgGa1-xAlxO2", "x": 0.1}, "method": {"name": "r²SCAN on a special quasirandom cell of 120 atoms, at 0 K and without the entropy of mixing; the gap is HSE06's without spin–orbit coupling, self-consistent on one k-point, plus what a dense mesh adds in the end members, and with degenerate band edges averaged", "program": "The DFT code, and icet 4.0 for the arrangement", "known_error": "In our tests on 80 compounds of Cu or Ag, HSE06 missed the measured gap by 0.35 eV on average, and was usually too narrow."}, "notes": ["In our tests two codes' mixing energies differed by up to 1.3 meV per atom, which here would be 0.06 eV in the interaction parameter.", "The cell holds only 3 Al atoms, so it is a rough stand-in for a random alloy, above all for the bowing.", "The distances are means over each shared site's 6 nearest atoms.", "The formation energy is relative to fcc Ag, fcc Al, α-Ga and O₂ molecules.", "Coordinates of k are in the reciprocal axes of the conventional cell."], "values": {"band_gap_eV": 2.11, "band_gap_with_spin_orbit_eV": 2.1, "gap_type": "indirect", "valence_top_at": "zone-boundary point k = (0, 0.5, 1)", "conduction_bottom_at": "Γ", "bowing_at_this_x_eV": -0.08, "end_members_gaps_in_this_structure_eV": {"AgGaO2": 2.02, "AgAlO2": 2.8}, "mixing_energy_meV_per_atom": 1.6, "interaction_parameter_eV_per_shared_site": 0.072, "formation_energy_eV_per_atom": -1.497, "density_g_per_cm3": 7.18, "volume_Å3_per_atom": 11.87, "volume_above_vegards_law_percent": 0.0, "mean_nearest_neighbour_distances_Å": {"Ga–O": 1.99, "Al–O": 1.93}}, "structure": {"cell": {"a": 2.973, "c": 18.603}, "sites": [["Ag", "3a", 0, 0, 0], [{"Ga": 0.9, "Al": 0.1}, "3b", 0, 0, 0.5], ["O", "6c", 0, 0, 0.113]], "relaxed_in": "r²SCAN", "starting_structure": "one between the relaxed AgGaO2 and AgAlO2, both begun in the structure of AgGaO2, which is a calculated one from the Open Quantum Materials Database"}, "ground_state": {"method": "r²SCAN", "program": "dft", "energy_above_hull_meV_per_atom": 2}, "notes_on_the_results": {"notes": ["The structure is the supercell's average, in AgGaO2's symmetry, and the atoms lie up to 0.08 Å from its sites. A learned potential took the relaxation's first steps, and DFT finished it."]}, "run_times": {"this_property": ["r²SCAN single point, 6 runs: from 3 s (4 atoms, 200 k-points, light settings) to 6 s (4 atoms, 240 k-points) on 4 vCPUs, summing to 28 s.", "r²SCAN relaxation (4 atoms, 256 k-points, 6 steps): 5 s on 4 vCPUs (Intel Xeon 6975P-C).", "r²SCAN single point with band energies, 2 runs (4 atoms, 256 k-points): 6 s (bands at 150 k-points) and 6 s (bands at 21 k-points) on 4 vCPUs (AMD EPYC).", "The learned potential PET-MAD, first guess at the structure, which DFT may not use (4 atoms): 13 s on 4 vCPUs (AMD EPYC).", "r²SCAN single point, 3 runs (4 atoms): from 5 s (256 k-points, spin-polarised) to 6 s (240 k-points) on 4 vCPUs (AMD EPYC), summing to 17 s.", "r²SCAN relaxation (4 atoms, 256 k-points, 5 steps): 6 s on 4 vCPUs (AMD EPYC).", "r²SCAN relaxation (120 atoms, 2×2×2 k-mesh, 3 steps): 76 s on 16 vCPUs (AMD EPYC).", "r²SCAN single point with band energies, 4 runs (4 atoms): from 4 s (256 k-points, bands at 28 k-points) to 5 s (256 k-points, bands at 155 k-points) on 4 vCPUs (AMD EPYC), summing to 17 s.", "r²SCAN single point with band energies (120 atoms, 1 k-point, bands at 10 k-points): 71 s on 16 vCPUs (AMD EPYC).", "The learned potential PET-MAD, relaxations of the shaken end members, with the choice of their supercell (120 atoms): 63 s on 4 vCPUs (AMD EPYC).", "HSE06 single point with band energies, 4 runs (4 atoms, bands at 4 k-points): from 8 s (30 k-points) to 16 s (432 k-points) on 16 vCPUs (AMD EPYC), summing to 43 s.", "icet and the learned potential PET-MAD, search for a special quasirandom structure, and its relaxation to start DFT from (120 atoms): 38 s on 4 vCPUs (AMD EPYC).", "r²SCAN+SOC single point with band energies, 2 runs (4 atoms, 30 k-points, bands at 4 k-points): 6 s each on 4 vCPUs (AMD EPYC).", "HSE06 single point with unfolded bands (120 atoms, 1 k-point, bands at 3 k-points): 59 min on 16 vCPUs (AMD EPYC).", "Together these used 17 vCPU-hours.", "Its runs, timed or not, include those on its pure end members."]}}